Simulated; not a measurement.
{"series": "Dopants on 3.12% of the In sites of InP (6.1×10²⁰ cm⁻³)", "what_changes": "the dopant", "about": "These values are gathered from the members' own records, and the series may have further members that aren't given here. A pair of members is compared in the methods that have both. The methods disagree on it if two put it in opposite orders, each by more than any stated margin, and it's otherwise too close to tell if one is within that margin. Signs are counted likewise. A percentage is null where the mean size is within the margin. Agreement between methods doesn't show that they're right.", "quantities": [{"quantity": "free electrons for each dopant, with holes negative", "methods_and_checks": ["Plane-wave PAW calculations in VASP 6.6.1 (our patched build) of ordered supercells with the undoped lattice, on r²SCAN's structures (with rVV10 in a layered host), with no spin–orbit coupling. Our own script unfolds their bands onto the host's."], "members": [{"member": "Be", "HSE06": -1.0, "r²SCAN": -1.0, "TASK": -1.0, "LAK": -1.0}, {"member": "B", "HSE06": 0.0, "r²SCAN": 0.0, "TASK": 0.0, "LAK": 0.0}, {"member": "C", "note": "It lowers its site's symmetry to the point group 3m. Another site or form lies close, and the other methods might prefer it. In r²SCAN, TASK and LAK it has a moment. In LAK a band edge isn't well defined. In r²SCAN and TASK other states lie between the host's edges, so the cell's own gap is narrower.", "r²SCAN": 0.0, "TASK": 0.0, "LAK": 0.0}, {"member": "Mg", "HSE06": -1.0, "r²SCAN": -1.0, "TASK": -1.0, "LAK": -1.0}, {"member": "Al", "HSE06": 0.0, "r²SCAN": 0.0, "TASK": 0.0, "LAK": 0.0}, {"member": "Si", "note": "In HSE06, r²SCAN and TASK its effect on the Fermi level is uncertain.", "HSE06": 1.0, "r²SCAN": 1.0, "TASK": 1.0, "LAK": 1.0}, {"member": "Ca", "HSE06": -1.0, "r²SCAN": -1.0, "TASK": -1.0, "LAK": -1.0}, {"member": "Sc", "HSE06": 0.0, "r²SCAN": 0.0, "TASK": 0.0, "LAK": 0.0}, {"member": "Ti", "note": "It lowers its site's symmetry to the point group -42m. Another site or form lies close, and the other methods might prefer it. In r²SCAN, TASK and LAK it has a moment. In r²SCAN, TASK and LAK other states lie between the host's edges, so the cell's own gap is narrower.", "r²SCAN": 0.0, "TASK": 0.0, "LAK": 0.0}, {"member": "Cr", "note": "It lowers its site's symmetry to the point group 3m. Another site or form lies close, and the other methods might prefer it. In r²SCAN, TASK and LAK it has a moment. In r²SCAN, TASK and LAK a band edge isn't well defined.", "r²SCAN": 0.0, "TASK": 0.0, "LAK": 0.0}, {"member": "Mn", "note": "In r²SCAN, TASK and LAK it has a moment. In r²SCAN and LAK it mixes so much with the band that its mass is rough.", "r²SCAN": -1.0, "TASK": -1.0, "LAK": -1.0}, {"member": "Ga", "HSE06": 0.0, "r²SCAN": 0.0, "TASK": 0.0, "LAK": 0.0}, {"member": "Ge", "note": "In TASK and LAK it has a moment. In r²SCAN, TASK and LAK its carriers are neither clearly free nor clearly bound. In r²SCAN, TASK and LAK a band edge isn't well defined."}, {"member": "Y", "HSE06": 0.0, "r²SCAN": 0.0, "TASK": 0.0, "LAK": 0.0}, {"member": "Zr", "note": "It lowers its site's symmetry to the point group -42m. Another site or form lies close, and the other methods might prefer it. In r²SCAN, TASK and LAK it has a moment. In r²SCAN its own states pin the Fermi level, so its carriers are a rough estimate, which is very sensitive to its bonds and the k-mesh. In TASK and LAK other states lie between the host's edges, so the cell's own gap is narrower.", "r²SCAN": 0.02, "TASK": 0.0, "LAK": 0.0}, {"member": "Cd", "HSE06": -1.0, "r²SCAN": -1.0, "TASK": -1.0, "LAK": -1.0}, {"member": "Sn", "note": "In TASK it has a moment. In TASK and LAK its carriers are neither clearly free nor clearly bound. In r²SCAN its effect on the Fermi level is uncertain. In TASK and LAK a band edge isn't well defined.", "r²SCAN": 1.0}, {"member": "Hf", "note": "In r²SCAN, TASK and LAK it has a moment. In r²SCAN and LAK its own states pin the Fermi level, so its carriers are a rough estimate, which is very sensitive to its bonds and the k-mesh.", "r²SCAN": 0.12, "TASK": 0.0, "LAK": 0.03}, {"member": "Hg", "HSE06": -1.0, "r²SCAN": -1.0, "TASK": -1.0, "LAK": -1.0}, {"member": "Tl", "HSE06": 0.0, "r²SCAN": 0.0, "TASK": 0.0, "LAK": 0.0}, {"member": "Pb", "note": "In r²SCAN, TASK and LAK it has a moment. In r²SCAN and LAK its carriers are neither clearly free nor clearly bound. In r²SCAN, TASK and LAK a band edge isn't well defined.", "TASK": 0.0}], "agreement": {"margin": 0.15, "all methods": {"on_each_member's_sign": {"agree": 7, "disagree": 0, "too_close_to_tell": 11}, "on_each_pair's_order": {"agree": 83, "disagree": 0, "too_close_to_tell": 70}}, "TASK against r²SCAN": {"on_each_member's_sign": {"agree": 7, "disagree": 0, "too_close_to_tell": 11}, "on_each_pair's_order": {"agree": 83, "disagree": 0, "too_close_to_tell": 70}, "mean_difference": -0.00778, "mean_absolute_difference_as_percent_of_the_mean_size": 2.0, "mean_absolute_difference_in_changes_between_members_as_percent_of_their_mean_size": 2.6}, "LAK against r²SCAN": {"on_each_member's_sign": {"agree": 7, "disagree": 0, "too_close_to_tell": 11}, "on_each_pair's_order": {"agree": 83, "disagree": 0, "too_close_to_tell": 70}, "mean_difference": -0.00611, "mean_absolute_difference_as_percent_of_the_mean_size": 1.5, "mean_absolute_difference_in_changes_between_members_as_percent_of_their_mean_size": 2.0}, "HSE06 against r²SCAN": {"on_each_member's_sign": {"agree": 6, "disagree": 0, "too_close_to_tell": 6}, "on_each_pair's_order": {"agree": 41, "disagree": 0, "too_close_to_tell": 25}, "mean_difference": 0.0, "mean_absolute_difference_as_percent_of_the_mean_size": 0.0, "mean_absolute_difference_in_changes_between_members_as_percent_of_their_mean_size": 0.0}}}, {"quantity": "the change in the gap between the host's band edges, at the undoped lattice, in eV", "methods_and_checks": ["Plane-wave PAW calculations in VASP 6.6.1 (our patched build) of ordered supercells with the undoped lattice, on r²SCAN's structures (with rVV10 in a layered host), with no spin–orbit coupling. Our own script unfolds their bands onto the host's. None of these functionals has the carriers' dynamical screening, which narrows a real doped crystal's gap, and only the hybrid has part of their exchange. The gap's narrowing by carriers missed our check: for Si in β-Ga₂O₃ and Zn in GaAs, HSE06 gave only about 12% of that inferred from measurements, and the meta-GGAs about 5%. For 11 isovalent dopants in tetrahedral hosts and In₂O₃, HSE06's change of gap, with the lattice free, always had the measured sign, and a median error of 0.02 eV, or 18% (15 to 34% in the meta-GGAs). It missed our check on the differences between one host's dopants. The array's shape matters. For 147 dopants in two shapes of cell, scaled to one concentration, r²SCAN's change of gap differed by a median of 0.012 eV (28% of it), and for one in ten by over 0.04 eV, or more than its own size. The edges are the host's own, at Γ and at Γ, and each is the mean of any states that the dopant splits, at one k-point of the cell. Its own states, a split-off one or another valley may lie further into the gap."], "members": [{"member": "Be", "HSE06": -0.011, "r²SCAN": 0.012, "TASK": -0.001, "LAK": -0.006}, {"member": "B", "HSE06": -0.152, "r²SCAN": -0.159, "TASK": -0.227, "LAK": -0.206}, {"member": "C", "note": "It lowers its site's symmetry to the point group 3m. Another site or form lies close, and the other methods might prefer it. In r²SCAN, TASK and LAK it has a moment. In LAK a band edge isn't well defined. In r²SCAN and TASK other states lie between the host's edges, so the cell's own gap is narrower.", "r²SCAN": -0.308, "TASK": -0.442}, {"member": "Mg", "HSE06": 0.03, "r²SCAN": 0.05, "TASK": 0.049, "LAK": 0.043}, {"member": "Al", "HSE06": 0.029, "r²SCAN": 0.031, "TASK": 0.039, "LAK": 0.025}, {"member": "Si", "note": "In HSE06, r²SCAN and TASK its effect on the Fermi level is uncertain.", "HSE06": -0.098, "r²SCAN": -0.071, "TASK": -0.1, "LAK": -0.097}, {"member": "Ca", "HSE06": 0.046, "r²SCAN": 0.059, "TASK": 0.048, "LAK": 0.048}, {"member": "Sc", "HSE06": 0.133, "r²SCAN": 0.133, "TASK": 0.128, "LAK": 0.122}, {"member": "Ti", "note": "It lowers its site's symmetry to the point group -42m. Another site or form lies close, and the other methods might prefer it. In r²SCAN, TASK and LAK it has a moment. In r²SCAN, TASK and LAK other states lie between the host's edges, so the cell's own gap is narrower.", "r²SCAN": 0.156, "TASK": 0.149, "LAK": 0.14}, {"member": "Cr", "note": "It lowers its site's symmetry to the point group 3m. Another site or form lies close, and the other methods might prefer it. In r²SCAN, TASK and LAK it has a moment. In r²SCAN, TASK and LAK a band edge isn't well defined."}, {"member": "Mn", "note": "In r²SCAN, TASK and LAK it has a moment. In r²SCAN and LAK it mixes so much with the band that its mass is rough.", "r²SCAN": -0.014, "TASK": -0.015, "LAK": -0.034}, {"member": "Ga", "HSE06": -0.022, "r²SCAN": -0.025, "TASK": -0.031, "LAK": -0.03}, {"member": "Ge", "note": "In TASK and LAK it has a moment. In r²SCAN, TASK and LAK its carriers are neither clearly free nor clearly bound. In r²SCAN, TASK and LAK a band edge isn't well defined."}, {"member": "Y", "HSE06": 0.117, "r²SCAN": 0.115, "TASK": 0.108, "LAK": 0.106}, {"member": "Zr", "note": "It lowers its site's symmetry to the point group -42m. Another site or form lies close, and the other methods might prefer it. In r²SCAN, TASK and LAK it has a moment. In r²SCAN its own states pin the Fermi level, so its carriers are a rough estimate, which is very sensitive to its bonds and the k-mesh. In TASK and LAK other states lie between the host's edges, so the cell's own gap is narrower.", "r²SCAN": 0.15, "TASK": 0.143, "LAK": 0.139}, {"member": "Cd", "HSE06": -0.035, "r²SCAN": -0.018, "TASK": -0.025, "LAK": -0.026}, {"member": "Sn", "note": "In TASK it has a moment. In TASK and LAK its carriers are neither clearly free nor clearly bound. In r²SCAN its effect on the Fermi level is uncertain. In TASK and LAK a band edge isn't well defined.", "r²SCAN": -0.08}, {"member": "Hf", "note": "In r²SCAN, TASK and LAK it has a moment. In r²SCAN and LAK its own states pin the Fermi level, so its carriers are a rough estimate, which is very sensitive to its bonds and the k-mesh.", "r²SCAN": 0.148, "TASK": 0.142, "LAK": 0.137}, {"member": "Hg", "HSE06": -0.098, "r²SCAN": -0.081, "TASK": -0.096, "LAK": -0.099}, {"member": "Tl", "HSE06": -0.059, "r²SCAN": -0.062, "TASK": -0.11, "LAK": -0.084}, {"member": "Pb", "note": "In r²SCAN, TASK and LAK it has a moment. In r²SCAN and LAK its carriers are neither clearly free nor clearly bound. In r²SCAN, TASK and LAK a band edge isn't well defined."}], "agreement": {"margin": 0.01, "all methods": {"on_each_member's_sign": {"agree": 16, "disagree": 1}, "on_each_pair's_order": {"agree": 124, "disagree": 1, "too_close_to_tell": 11}}, "TASK against r²SCAN": {"on_each_member's_sign": {"agree": 16, "disagree": 0, "too_close_to_tell": 1}, "on_each_pair's_order": {"agree": 125, "disagree": 1, "too_close_to_tell": 10}, "mean_difference": -0.021, "mean_absolute_difference_as_percent_of_the_mean_size": 23.4, "mean_absolute_difference_in_changes_between_members_as_percent_of_their_mean_size": 22.0}, "LAK against r²SCAN": {"on_each_member's_sign": {"agree": 15, "disagree": 0, "too_close_to_tell": 1}, "on_each_pair's_order": {"agree": 111, "disagree": 0, "too_close_to_tell": 9}, "mean_difference": -0.0154, "mean_absolute_difference_as_percent_of_the_mean_size": 19.2, "mean_absolute_difference_in_changes_between_members_as_percent_of_their_mean_size": 9.5}, "HSE06 against r²SCAN": {"on_each_member's_sign": {"agree": 11, "disagree": 1}, "on_each_pair's_order": {"agree": 61, "disagree": 0, "too_close_to_tell": 5}, "mean_difference": -0.00867, "mean_absolute_difference_as_percent_of_the_mean_size": 16.4, "mean_absolute_difference_in_changes_between_members_as_percent_of_their_mean_size": 13.9}}}, {"quantity": "the change in the gap once the lattice is free, in eV", "methods_and_checks": ["Plane-wave PAW calculations in VASP 6.6.1 (our patched build) of ordered supercells with the undoped lattice, on r²SCAN's structures (with rVV10 in a layered host), with no spin–orbit coupling. Our own script unfolds their bands onto the host's. None of these functionals has the carriers' dynamical screening, which narrows a real doped crystal's gap, and only the hybrid has part of their exchange. The gap's narrowing by carriers missed our check: for Si in β-Ga₂O₃ and Zn in GaAs, HSE06 gave only about 12% of that inferred from measurements, and the meta-GGAs about 5%. For 11 isovalent dopants in tetrahedral hosts and In₂O₃, HSE06's change of gap, with the lattice free, always had the measured sign, and a median error of 0.02 eV, or 18% (15 to 34% in the meta-GGAs). It missed our check on the differences between one host's dopants. The array's shape matters. For 147 dopants in two shapes of cell, scaled to one concentration, r²SCAN's change of gap differed by a median of 0.012 eV (28% of it), and for one in ten by over 0.04 eV, or more than its own size. The edges are the host's own, at Γ and at Γ, and each is the mean of any states that the dopant splits, at one k-point of the cell. Its own states, a split-off one or another valley may lie further into the gap. To that is added the undoped host's change of gap, in r²SCAN, under the strain that would free the doped cell."], "members": [{"member": "Be", "HSE06": 0.077, "r²SCAN": 0.1, "TASK": 0.087, "LAK": 0.082}, {"member": "B", "HSE06": -0.026, "r²SCAN": -0.034, "TASK": -0.102, "LAK": -0.08}, {"member": "C", "note": "It lowers its site's symmetry to the point group 3m. Another site or form lies close, and the other methods might prefer it. In r²SCAN, TASK and LAK it has a moment. In LAK a band edge isn't well defined. In r²SCAN and TASK other states lie between the host's edges, so the cell's own gap is narrower.", "r²SCAN": -0.208, "TASK": -0.343}, {"member": "Mg", "HSE06": 0.043, "r²SCAN": 0.063, "TASK": 0.062, "LAK": 0.056}, {"member": "Al", "HSE06": 0.071, "r²SCAN": 0.074, "TASK": 0.081, "LAK": 0.067}, {"member": "Si", "note": "In HSE06, r²SCAN and TASK its effect on the Fermi level is uncertain.", "HSE06": -0.067, "r²SCAN": -0.04, "TASK": -0.069, "LAK": -0.065}, {"member": "Ca", "HSE06": 0.001, "r²SCAN": 0.014, "TASK": 0.003, "LAK": 0.004}, {"member": "Sc", "HSE06": 0.129, "r²SCAN": 0.129, "TASK": 0.124, "LAK": 0.118}, {"member": "Ti", "note": "It lowers its site's symmetry to the point group -42m. Another site or form lies close, and the other methods might prefer it. In r²SCAN, TASK and LAK it has a moment. In r²SCAN, TASK and LAK other states lie between the host's edges, so the cell's own gap is narrower.", "r²SCAN": 0.176, "TASK": 0.169, "LAK": 0.16}, {"member": "Cr", "note": "It lowers its site's symmetry to the point group 3m. Another site or form lies close, and the other methods might prefer it. In r²SCAN, TASK and LAK it has a moment. In r²SCAN, TASK and LAK a band edge isn't well defined."}, {"member": "Mn", "note": "In r²SCAN, TASK and LAK it has a moment. In r²SCAN and LAK it mixes so much with the band that its mass is rough.", "r²SCAN": 0.021, "TASK": 0.02, "LAK": 0.001}, {"member": "Ga", "HSE06": 0.02, "r²SCAN": 0.017, "TASK": 0.011, "LAK": 0.012}, {"member": "Ge", "note": "In TASK and LAK it has a moment. In r²SCAN, TASK and LAK its carriers are neither clearly free nor clearly bound. In r²SCAN, TASK and LAK a band edge isn't well defined."}, {"member": "Y", "HSE06": 0.077, "r²SCAN": 0.075, "TASK": 0.068, "LAK": 0.067}, {"member": "Zr", "note": "It lowers its site's symmetry to the point group -42m. Another site or form lies close, and the other methods might prefer it. In r²SCAN, TASK and LAK it has a moment. In r²SCAN its own states pin the Fermi level, so its carriers are a rough estimate, which is very sensitive to its bonds and the k-mesh. In TASK and LAK other states lie between the host's edges, so the cell's own gap is narrower.", "r²SCAN": 0.138, "TASK": 0.131, "LAK": 0.126}, {"member": "Cd", "HSE06": -0.03, "r²SCAN": -0.013, "TASK": -0.019, "LAK": -0.021}, {"member": "Sn", "note": "In TASK it has a moment. In TASK and LAK its carriers are neither clearly free nor clearly bound. In r²SCAN its effect on the Fermi level is uncertain. In TASK and LAK a band edge isn't well defined.", "r²SCAN": -0.111}, {"member": "Hf", "note": "In r²SCAN, TASK and LAK it has a moment. In r²SCAN and LAK its own states pin the Fermi level, so its carriers are a rough estimate, which is very sensitive to its bonds and the k-mesh.", "r²SCAN": 0.141, "TASK": 0.135, "LAK": 0.13}, {"member": "Hg", "HSE06": -0.093, "r²SCAN": -0.076, "TASK": -0.091, "LAK": -0.094}, {"member": "Tl", "HSE06": -0.071, "r²SCAN": -0.073, "TASK": -0.121, "LAK": -0.096}, {"member": "Pb", "note": "In r²SCAN, TASK and LAK it has a moment. In r²SCAN and LAK its carriers are neither clearly free nor clearly bound. In r²SCAN, TASK and LAK a band edge isn't well defined."}], "agreement": {"margin": 0.01, "all methods": {"on_each_member's_sign": {"agree": 15, "disagree": 0, "too_close_to_tell": 2}, "on_each_pair's_order": {"agree": 122, "disagree": 3, "too_close_to_tell": 11}}, "TASK against r²SCAN": {"on_each_member's_sign": {"agree": 16, "disagree": 0, "too_close_to_tell": 1}, "on_each_pair's_order": {"agree": 125, "disagree": 1, "too_close_to_tell": 10}, "mean_difference": -0.0211, "mean_absolute_difference_as_percent_of_the_mean_size": 26.7, "mean_absolute_difference_in_changes_between_members_as_percent_of_their_mean_size": 27.0}, "LAK against r²SCAN": {"on_each_member's_sign": {"agree": 14, "disagree": 0, "too_close_to_tell": 2}, "on_each_pair's_order": {"agree": 112, "disagree": 0, "too_close_to_tell": 8}, "mean_difference": -0.0153, "mean_absolute_difference_as_percent_of_the_mean_size": 20.7, "mean_absolute_difference_in_changes_between_members_as_percent_of_their_mean_size": 11.1}, "HSE06 against r²SCAN": {"on_each_member's_sign": {"agree": 11, "disagree": 0, "too_close_to_tell": 1}, "on_each_pair's_order": {"agree": 58, "disagree": 0, "too_close_to_tell": 8}, "mean_difference": -0.00875, "mean_absolute_difference_as_percent_of_the_mean_size": 19.1, "mean_absolute_difference_in_changes_between_members_as_percent_of_their_mean_size": 17.2}}}, {"quantity": "the Fermi level's depth into the valence band, in eV", "methods_and_checks": ["Plane-wave PAW calculations in VASP 6.6.1 (our patched build) of ordered supercells with the undoped lattice, on r²SCAN's structures (with rVV10 in a layered host), with no spin–orbit coupling. Our own script unfolds their bands onto the host's. The rise of the absorption edge, or of the Fermi level over the valence edge, missed our check: for 10 donors in oxides and GaN, HSE06's was always above the measured one, by a median of 0.24 eV, or 82%, and the meta-GGAs' by 0.23 to 0.29 eV. It had the right order in 39 of the 41 pairs of one lab's samples that differ by over 0.05 eV. Between two shapes of cell, for 120 donors and acceptors in r²SCAN, the dopant's effect on the Fermi level differed by a median of 0.006 eV (2% of its depth), and for one in ten by over 0.04 eV (9%). Its effect on the mass differed by under 4% of the mass for nine in ten."], "members": [{"member": "Be", "HSE06": 0.178, "r²SCAN": 0.168, "TASK": 0.176, "LAK": 0.159}, {"member": "Mg", "HSE06": 0.178, "r²SCAN": 0.168, "TASK": 0.175, "LAK": 0.158}, {"member": "Ca", "HSE06": 0.16, "r²SCAN": 0.146, "TASK": 0.152, "LAK": 0.136}, {"member": "Mn", "note": "In r²SCAN, TASK and LAK it has a moment. In r²SCAN and LAK it mixes so much with the band that its mass is rough.", "r²SCAN": 0.064, "TASK": 0.095, "LAK": 0.035}, {"member": "Cd", "HSE06": 0.178, "r²SCAN": 0.167, "TASK": 0.174, "LAK": 0.156}, {"member": "Hg", "HSE06": 0.173, "r²SCAN": 0.163, "TASK": 0.168, "LAK": 0.149}], "agreement": {"margin": 0.03, "all methods": {"on_each_member's_sign": {"agree": 6, "disagree": 0}, "on_each_pair's_order": {"agree": 5, "disagree": 0, "too_close_to_tell": 10}}, "TASK against r²SCAN": {"on_each_member's_sign": {"agree": 6, "disagree": 0}, "on_each_pair's_order": {"agree": 5, "disagree": 0, "too_close_to_tell": 10}, "mean_difference": 0.0107, "mean_absolute_difference_as_percent_of_the_mean_size": 7.3, "mean_absolute_difference_in_changes_between_members_as_percent_of_their_mean_size": 23.1}, "LAK against r²SCAN": {"on_each_member's_sign": {"agree": 6, "disagree": 0}, "on_each_pair's_order": {"agree": 5, "disagree": 0, "too_close_to_tell": 10}, "mean_difference": -0.0138, "mean_absolute_difference_as_percent_of_the_mean_size": 9.5, "mean_absolute_difference_in_changes_between_members_as_percent_of_their_mean_size": 19.2}, "HSE06 against r²SCAN": {"on_each_member's_sign": {"agree": 5, "disagree": 0}, "on_each_pair's_order": {"agree": 0, "disagree": 0, "too_close_to_tell": 10}, "mean_difference": 0.011, "mean_absolute_difference_as_percent_of_the_mean_size": 6.8, "mean_absolute_difference_in_changes_between_members_as_percent_of_their_mean_size": null}}}, {"quantity": "the holes' optical mass, in free electron masses", "methods_and_checks": ["Plane-wave PAW calculations in VASP 6.6.1 (our patched build) of ordered supercells with the undoped lattice, on r²SCAN's structures (with rVV10 in a layered host), with no spin–orbit coupling. Our own script unfolds their bands onto the host's. The masses missed our check against measured plasma energies: for 10 pairs of host and dopant, HSE06's median error was 32%, and the meta-GGAs' 19 to 34%. In HSE06, Mo in In₂O₃ got no mass, and counts as a miss. P in Ge was within 1%, Sn in In₂O₃ about 10% too light, C in GaAs 45% too heavy, and Nb in SrTiO₃ 65% too light. Two labs' masses for Al in ZnO themselves differ by a factor of 1.8. Between two shapes of cell, for 120 donors and acceptors in r²SCAN, the dopant's effect on the Fermi level differed by a median of 0.006 eV (2% of its depth), and for one in ten by over 0.04 eV (9%). Its effect on the mass differed by under 4% of the mass for nine in ten."], "members": [{"member": "Be", "HSE06": 0.496, "r²SCAN": 0.517, "TASK": 0.503, "LAK": 0.556}, {"member": "Mg", "HSE06": 0.498, "r²SCAN": 0.52, "TASK": 0.507, "LAK": 0.56}, {"member": "Ca", "HSE06": 0.564, "r²SCAN": 0.607, "TASK": 0.593, "LAK": 0.659}, {"member": "Mn", "note": "In r²SCAN, TASK and LAK it has a moment. In r²SCAN and LAK it mixes so much with the band that its mass is rough.", "r²SCAN": 0.57, "TASK": 0.54, "LAK": 0.622}, {"member": "Cd", "HSE06": 0.488, "r²SCAN": 0.508, "TASK": 0.496, "LAK": 0.55}, {"member": "Hg", "HSE06": 0.486, "r²SCAN": 0.506, "TASK": 0.494, "LAK": 0.55}], "agreement": {"margin": 0.05, "all methods": {"on_each_member's_sign": {"agree": 6, "disagree": 0}, "on_each_pair's_order": {"agree": 4, "disagree": 0, "too_close_to_tell": 11}}, "TASK against r²SCAN": {"on_each_member's_sign": {"agree": 6, "disagree": 0}, "on_each_pair's_order": {"agree": 4, "disagree": 0, "too_close_to_tell": 11}, "mean_difference": -0.0158, "mean_absolute_difference_as_percent_of_the_mean_size": 2.9, "mean_absolute_difference_in_changes_between_members_as_percent_of_their_mean_size": null}, "LAK against r²SCAN": {"on_each_member's_sign": {"agree": 6, "disagree": 0}, "on_each_pair's_order": {"agree": 7, "disagree": 0, "too_close_to_tell": 8}, "mean_difference": 0.0448, "mean_absolute_difference_as_percent_of_the_mean_size": 8.3, "mean_absolute_difference_in_changes_between_members_as_percent_of_their_mean_size": null}, "HSE06 against r²SCAN": {"on_each_member's_sign": {"agree": 5, "disagree": 0}, "on_each_pair's_order": {"agree": 4, "disagree": 0, "too_close_to_tell": 6}, "mean_difference": -0.0252, "mean_absolute_difference_as_percent_of_the_mean_size": 4.7, "mean_absolute_difference_in_changes_between_members_as_percent_of_their_mean_size": null}}}, {"quantity": "the holes' optical mass over that of the undoped host's rigid bands with as many, less one, in %", "methods_and_checks": ["Plane-wave PAW calculations in VASP 6.6.1 (our patched build) of ordered supercells with the undoped lattice, on r²SCAN's structures (with rVV10 in a layered host), with no spin–orbit coupling. Our own script unfolds their bands onto the host's. Between two shapes of cell, for 120 donors and acceptors in r²SCAN, the dopant's effect on the Fermi level differed by a median of 0.006 eV (2% of its depth), and for one in ten by over 0.04 eV (9%). Its effect on the mass differed by under 4% of the mass for nine in ten."], "members": [{"member": "Be", "HSE06": 2.0, "r²SCAN": 3.0, "TASK": 3.0, "LAK": 3.0}, {"member": "Mg", "HSE06": 2.0, "r²SCAN": 3.0, "TASK": 4.0, "LAK": 3.0}, {"member": "Ca", "HSE06": 16.0, "r²SCAN": 21.0, "TASK": 21.0, "LAK": 22.0}, {"member": "Mn", "note": "In r²SCAN, TASK and LAK it has a moment. In r²SCAN and LAK it mixes so much with the band that its mass is rough.", "r²SCAN": 14.0, "TASK": 11.0, "LAK": 15.0}, {"member": "Cd", "HSE06": 0.0, "r²SCAN": 1.0, "TASK": 1.0, "LAK": 2.0}, {"member": "Hg", "HSE06": 0.0, "r²SCAN": 1.0, "TASK": 1.0, "LAK": 2.0}], "agreement": {"margin": 8.0, "all methods": {"on_each_member's_sign": {"agree": 2, "disagree": 0, "too_close_to_tell": 4}, "on_each_pair's_order": {"agree": 6, "disagree": 0, "too_close_to_tell": 9}}, "TASK against r²SCAN": {"on_each_member's_sign": {"agree": 2, "disagree": 0, "too_close_to_tell": 4}, "on_each_pair's_order": {"agree": 6, "disagree": 0, "too_close_to_tell": 9}, "mean_difference": -0.333, "mean_absolute_difference_as_percent_of_the_mean_size": null, "mean_absolute_difference_in_changes_between_members_as_percent_of_their_mean_size": 14.4}, "LAK against r²SCAN": {"on_each_member's_sign": {"agree": 2, "disagree": 0, "too_close_to_tell": 4}, "on_each_pair's_order": {"agree": 8, "disagree": 0, "too_close_to_tell": 7}, "mean_difference": 0.667, "mean_absolute_difference_as_percent_of_the_mean_size": null, "mean_absolute_difference_in_changes_between_members_as_percent_of_their_mean_size": 5.8}, "HSE06 against r²SCAN": {"on_each_member's_sign": {"agree": 1, "disagree": 0, "too_close_to_tell": 4}, "on_each_pair's_order": {"agree": 4, "disagree": 0, "too_close_to_tell": 6}, "mean_difference": -1.8, "mean_absolute_difference_as_percent_of_the_mean_size": null, "mean_absolute_difference_in_changes_between_members_as_percent_of_their_mean_size": 19.0}}}, {"quantity": "the rise of the vertical absorption edge with holes, at the undoped lattice, in eV", "methods_and_checks": ["Plane-wave PAW calculations in VASP 6.6.1 (our patched build) of ordered supercells with the undoped lattice, on r²SCAN's structures (with rVV10 in a layered host), with no spin–orbit coupling. Our own script unfolds their bands onto the host's. None of these functionals has the carriers' dynamical screening, which narrows a real doped crystal's gap, and only the hybrid has part of their exchange. The rise of the absorption edge, or of the Fermi level over the valence edge, missed our check: for 10 donors in oxides and GaN, HSE06's was always above the measured one, by a median of 0.24 eV, or 82%, and the meta-GGAs' by 0.23 to 0.29 eV. It had the right order in 39 of the 41 pairs of one lab's samples that differ by over 0.05 eV."], "members": [{"member": "Be", "HSE06": 0.312, "r²SCAN": 0.321, "TASK": 0.307, "LAK": 0.281}, {"member": "Mg", "HSE06": 0.353, "r²SCAN": 0.358, "TASK": 0.355, "LAK": 0.328}, {"member": "Ca", "HSE06": 0.35, "r²SCAN": 0.345, "TASK": 0.332, "LAK": 0.311}, {"member": "Mn", "note": "In r²SCAN, TASK and LAK it has a moment. In r²SCAN and LAK it mixes so much with the band that its mass is rough.", "r²SCAN": 0.143, "TASK": 0.136, "LAK": 0.126}, {"member": "Cd", "HSE06": 0.287, "r²SCAN": 0.29, "TASK": 0.281, "LAK": 0.257}, {"member": "Hg", "HSE06": 0.219, "r²SCAN": 0.223, "TASK": 0.204, "LAK": 0.177}], "agreement": {"margin": 0.03, "all methods": {"on_each_member's_sign": {"agree": 6, "disagree": 0}, "on_each_pair's_order": {"agree": 12, "disagree": 0, "too_close_to_tell": 3}}, "TASK against r²SCAN": {"on_each_member's_sign": {"agree": 6, "disagree": 0}, "on_each_pair's_order": {"agree": 12, "disagree": 0, "too_close_to_tell": 3}, "mean_difference": -0.0108, "mean_absolute_difference_as_percent_of_the_mean_size": 3.9, "mean_absolute_difference_in_changes_between_members_as_percent_of_their_mean_size": 7.1}, "LAK against r²SCAN": {"on_each_member's_sign": {"agree": 6, "disagree": 0}, "on_each_pair's_order": {"agree": 12, "disagree": 0, "too_close_to_tell": 3}, "mean_difference": -0.0333, "mean_absolute_difference_as_percent_of_the_mean_size": 11.9, "mean_absolute_difference_in_changes_between_members_as_percent_of_their_mean_size": 12.0}, "HSE06 against r²SCAN": {"on_each_member's_sign": {"agree": 5, "disagree": 0}, "on_each_pair's_order": {"agree": 7, "disagree": 0, "too_close_to_tell": 3}, "mean_difference": -0.0032, "mean_absolute_difference_as_percent_of_the_mean_size": 1.7, "mean_absolute_difference_in_changes_between_members_as_percent_of_their_mean_size": 9.2}}}, {"quantity": "the lattice's mean linear strain over the dopants' density, in Å³", "methods_and_checks": [{"for": ["Be", "B", "C", "Mg", "Al", "Ca", "Sc", "Ti", "Cr", "Mn", "Ga", "Ge", "Y", "Cd", "Hg", "Tl", "Pb"], "about": "r²SCAN in VASP 6.6.1 (our patched build): the stress of an ordered supercell, relaxed at the undoped lattice, over the host's stiffness. Against measured lattices, for 17 dopants in Si, Ge, diamond, GaAs, GaSb and two oxides, the median error in the strain over the dopants' density was 0.25 Å³, or 9%, with every sign right, which passed our check. In those oxides, Nb's in SrTiO₃ was 1% too large, and Sn's in In₂O₃ 37% too small. It has no layered host."}, {"for": ["Si", "Sn"], "about": "r²SCAN in VASP 6.6.1 (our patched build): the stress of an ordered supercell, relaxed at the undoped lattice, over the host's stiffness. Against measured lattices, for 17 dopants in Si, Ge, diamond, GaAs, GaSb and two oxides, the median error in the strain over the dopants' density was 0.25 Å³, or 9%, with every sign right, which passed our check. In those oxides, Nb's in SrTiO₃ was 1% too large, and Sn's in In₂O₃ 37% too small. It has no layered host. "}, {"for": ["Zr", "Hf"], "about": "r²SCAN in VASP 6.6.1 (our patched build): the stress of an ordered supercell, relaxed at the undoped lattice, over the host's stiffness. Against measured lattices, for 17 dopants in Si, Ge, diamond, GaAs, GaSb and two oxides, the median error in the strain over the dopants' density was 0.25 Å³, or 9%, with every sign right, which passed our check. In those oxides, Nb's in SrTiO₃ was 1% too large, and Sn's in In₂O₃ 37% too small. It has no layered host. "}], "members": [{"member": "Be", "r²SCAN": -8.18}, {"member": "B", "r²SCAN": -11.66}, {"member": "C", "note": "It lowers its site's symmetry to the point group 3m. Another site or form lies close, and the other methods might prefer it. In r²SCAN, TASK and LAK it has a moment. In LAK a band edge isn't well defined. In r²SCAN and TASK other states lie between the host's edges, so the cell's own gap is narrower.", "r²SCAN": -9.28}, {"member": "Mg", "r²SCAN": -1.23}, {"member": "Al", "r²SCAN": -3.95}, {"member": "Si", "note": "In HSE06, r²SCAN and TASK its effect on the Fermi level is uncertain.", "r²SCAN": -2.9}, {"member": "Ca", "r²SCAN": 4.16}, {"member": "Sc", "r²SCAN": 0.36}, {"member": "Ti", "note": "It lowers its site's symmetry to the point group -42m. Another site or form lies close, and the other methods might prefer it. In r²SCAN, TASK and LAK it has a moment. In r²SCAN, TASK and LAK other states lie between the host's edges, so the cell's own gap is narrower.", "r²SCAN": -1.91}, {"member": "Cr", "note": "It lowers its site's symmetry to the point group 3m. Another site or form lies close, and the other methods might prefer it. In r²SCAN, TASK and LAK it has a moment. In r²SCAN, TASK and LAK a band edge isn't well defined.", "r²SCAN": -3.89}, {"member": "Mn", "note": "In r²SCAN, TASK and LAK it has a moment. In r²SCAN and LAK it mixes so much with the band that its mass is rough.", "r²SCAN": -3.28}, {"member": "Ga", "r²SCAN": -3.91}, {"member": "Ge", "note": "In TASK and LAK it has a moment. In r²SCAN, TASK and LAK its carriers are neither clearly free nor clearly bound. In r²SCAN, TASK and LAK a band edge isn't well defined.", "r²SCAN": -1.28}, {"member": "Y", "r²SCAN": 3.66}, {"member": "Zr", "note": "It lowers its site's symmetry to the point group -42m. Another site or form lies close, and the other methods might prefer it. In r²SCAN, TASK and LAK it has a moment. In r²SCAN its own states pin the Fermi level, so its carriers are a rough estimate, which is very sensitive to its bonds and the k-mesh. In TASK and LAK other states lie between the host's edges, so the cell's own gap is narrower.", "r²SCAN": 1.17}, {"member": "Cd", "r²SCAN": -0.49}, {"member": "Sn", "note": "In TASK it has a moment. In TASK and LAK its carriers are neither clearly free nor clearly bound. In r²SCAN its effect on the Fermi level is uncertain. In TASK and LAK a band edge isn't well defined.", "r²SCAN": 2.86}, {"member": "Hf", "note": "In r²SCAN, TASK and LAK it has a moment. In r²SCAN and LAK its own states pin the Fermi level, so its carriers are a rough estimate, which is very sensitive to its bonds and the k-mesh.", "r²SCAN": 0.62}, {"member": "Hg", "r²SCAN": -0.46}, {"member": "Tl", "r²SCAN": 1.05}, {"member": "Pb", "note": "In r²SCAN, TASK and LAK it has a moment. In r²SCAN and LAK its carriers are neither clearly free nor clearly bound. In r²SCAN, TASK and LAK a band edge isn't well defined.", "r²SCAN": 4.01}]}, {"quantity": "the scattering potential for holes, in eV Å³", "methods_and_checks": ["Plane-wave PAW calculations in VASP 6.6.1 (our patched build) of ordered supercells with the undoped lattice, on r²SCAN's structures (with rVV10 in a layered host), with no spin–orbit coupling. Our own script unfolds their bands onto the host's. The array folds host states near the valence edge onto each other, and the dopant's self-consistent potential mixes them. The scattering potential is the root-mean-square matrix element between those that first become nearly level, about 0.23 eV from the edge and 0.53 Å⁻¹ apart, times the cell's volume. Where a second band is nearly level at the same wavevector, the mean includes the element with it too, which may be zero by symmetry. In the Born approximation the rate of scattering between them goes as its square. It isn't a mobility, and says nothing of scattering between other states. It's left out where the dopant mixes them strongly with further levels. It hasn't been checked against measurements."], "members": [{"member": "Be", "HSE06": 35.0, "r²SCAN": 34.0, "TASK": 36.0, "LAK": 34.0}, {"member": "Mg", "HSE06": 18.0, "r²SCAN": 19.0, "TASK": 19.0, "LAK": 19.0}, {"member": "Ca", "HSE06": 43.0, "r²SCAN": 48.0, "TASK": 51.0, "LAK": 49.0}, {"member": "Mn", "note": "In r²SCAN, TASK and LAK it has a moment. In r²SCAN and LAK it mixes so much with the band that its mass is rough.", "r²SCAN": 110.0, "TASK": 100.0, "LAK": 120.0}, {"member": "Cd", "HSE06": 54.0, "r²SCAN": 53.0, "TASK": 58.0, "LAK": 58.0}, {"member": "Hg", "HSE06": 83.0, "r²SCAN": 80.0, "TASK": 88.0, "LAK": 90.0}], "agreement": {"margin": 10.0, "all methods": {"on_each_member's_sign": {"agree": 6, "disagree": 0}, "on_each_pair's_order": {"agree": 13, "disagree": 0, "too_close_to_tell": 2}}, "TASK against r²SCAN": {"on_each_member's_sign": {"agree": 6, "disagree": 0}, "on_each_pair's_order": {"agree": 14, "disagree": 0, "too_close_to_tell": 1}, "mean_difference": 1.33, "mean_absolute_difference_as_percent_of_the_mean_size": 8.1, "mean_absolute_difference_in_changes_between_members_as_percent_of_their_mean_size": 17.7}, "LAK against r²SCAN": {"on_each_member's_sign": {"agree": 6, "disagree": 0}, "on_each_pair's_order": {"agree": 14, "disagree": 0, "too_close_to_tell": 1}, "mean_difference": 4.33, "mean_absolute_difference_as_percent_of_the_mean_size": 7.6, "mean_absolute_difference_in_changes_between_members_as_percent_of_their_mean_size": 14.0}, "HSE06 against r²SCAN": {"on_each_member's_sign": {"agree": 5, "disagree": 0}, "on_each_pair's_order": {"agree": 8, "disagree": 0, "too_close_to_tell": 2}, "mean_difference": -0.2, "mean_absolute_difference_as_percent_of_the_mean_size": 4.7, "mean_absolute_difference_in_changes_between_members_as_percent_of_their_mean_size": 12.8}}}, {"quantity": "the gap between the cell's own filled and empty bands, at the undoped lattice, in eV", "methods_and_checks": ["Plane-wave PAW calculations in VASP 6.6.1 (our patched build) of ordered supercells with the undoped lattice, on r²SCAN's structures (with rVV10 in a layered host), with no spin–orbit coupling. Our own script unfolds their bands onto the host's. It's over the k-points that were run, and counts the dopant's own bands. It's negative where they overlap, and isn't given where the carriers are clearly free or a band is partly filled. "], "members": [{"member": "B", "HSE06": 1.242, "r²SCAN": 0.917, "TASK": 1.588, "LAK": 1.392}, {"member": "C", "note": "It lowers its site's symmetry to the point group 3m. Another site or form lies close, and the other methods might prefer it. In r²SCAN, TASK and LAK it has a moment. In LAK a band edge isn't well defined. In r²SCAN and TASK other states lie between the host's edges, so the cell's own gap is narrower.", "r²SCAN": 0.415, "TASK": 0.804, "LAK": 0.772}, {"member": "Al", "HSE06": 1.422, "r²SCAN": 1.107, "TASK": 1.853, "LAK": 1.623}, {"member": "Si", "note": "In HSE06, r²SCAN and TASK its effect on the Fermi level is uncertain."}, {"member": "Sc", "HSE06": 1.525, "r²SCAN": 1.209, "TASK": 1.942, "LAK": 1.721}, {"member": "Ti", "note": "It lowers its site's symmetry to the point group -42m. Another site or form lies close, and the other methods might prefer it. In r²SCAN, TASK and LAK it has a moment. In r²SCAN, TASK and LAK other states lie between the host's edges, so the cell's own gap is narrower.", "r²SCAN": 0.402, "TASK": 0.611, "LAK": 0.639}, {"member": "Cr", "note": "It lowers its site's symmetry to the point group 3m. Another site or form lies close, and the other methods might prefer it. In r²SCAN, TASK and LAK it has a moment. In r²SCAN, TASK and LAK a band edge isn't well defined.", "r²SCAN": 0.169, "TASK": 0.096, "LAK": 0.45}, {"member": "Mn", "note": "In r²SCAN, TASK and LAK it has a moment. In r²SCAN and LAK it mixes so much with the band that its mass is rough."}, {"member": "Ga", "HSE06": 1.375, "r²SCAN": 1.058, "TASK": 1.804, "LAK": 1.576}, {"member": "Ge", "note": "In TASK and LAK it has a moment. In r²SCAN, TASK and LAK its carriers are neither clearly free nor clearly bound. In r²SCAN, TASK and LAK a band edge isn't well defined."}, {"member": "Y", "HSE06": 1.51, "r²SCAN": 1.19, "TASK": 1.922, "LAK": 1.705}, {"member": "Zr", "note": "It lowers its site's symmetry to the point group -42m. Another site or form lies close, and the other methods might prefer it. In r²SCAN, TASK and LAK it has a moment. In r²SCAN its own states pin the Fermi level, so its carriers are a rough estimate, which is very sensitive to its bonds and the k-mesh. In TASK and LAK other states lie between the host's edges, so the cell's own gap is narrower.", "TASK": 0.385, "LAK": 0.261}, {"member": "Sn", "note": "In TASK it has a moment. In TASK and LAK its carriers are neither clearly free nor clearly bound. In r²SCAN its effect on the Fermi level is uncertain. In TASK and LAK a band edge isn't well defined."}, {"member": "Hf", "note": "In r²SCAN, TASK and LAK it has a moment. In r²SCAN and LAK its own states pin the Fermi level, so its carriers are a rough estimate, which is very sensitive to its bonds and the k-mesh."}, {"member": "Tl", "HSE06": 1.334, "r²SCAN": 1.014, "TASK": 1.704, "LAK": 1.515}, {"member": "Pb", "note": "In r²SCAN, TASK and LAK it has a moment. In r²SCAN and LAK its carriers are neither clearly free nor clearly bound. In r²SCAN, TASK and LAK a band edge isn't well defined.", "r²SCAN": -0.245, "TASK": 0.018, "LAK": 0.075}], "agreement": {"margin": 0.01, "all methods": {"on_each_member's_sign": {"agree": 10, "disagree": 1}, "on_each_pair's_order": {"agree": 54, "disagree": 1}}, "LAK against TASK": {"on_each_member's_sign": {"agree": 11, "disagree": 0}, "on_each_pair's_order": {"agree": 54, "disagree": 1}, "mean_difference": -0.0907, "mean_absolute_difference_as_percent_of_the_mean_size": 14.7, "mean_absolute_difference_in_changes_between_members_as_percent_of_their_mean_size": 21.3}, "r²SCAN against TASK": {"on_each_member's_sign": {"agree": 9, "disagree": 1}, "on_each_pair's_order": {"agree": 45, "disagree": 0}, "mean_difference": -0.511, "mean_absolute_difference_as_percent_of_the_mean_size": 42.6, "mean_absolute_difference_in_changes_between_members_as_percent_of_their_mean_size": 36.9}, "HSE06 against TASK": {"on_each_member's_sign": {"agree": 6, "disagree": 0}, "on_each_pair's_order": {"agree": 15, "disagree": 0}, "mean_difference": -0.401, "mean_absolute_difference_as_percent_of_the_mean_size": 22.2, "mean_absolute_difference_in_changes_between_members_as_percent_of_their_mean_size": 24.5}}}, {"quantity": "the scattering potential for electrons, in eV Å³", "methods_and_checks": ["Plane-wave PAW calculations in VASP 6.6.1 (our patched build) of ordered supercells with the undoped lattice, on r²SCAN's structures (with rVV10 in a layered host), with no spin–orbit coupling. Our own script unfolds their bands onto the host's. The array folds host states near the conduction edge onto each other, and the dopant's self-consistent potential mixes them. The scattering potential is the root-mean-square matrix element between those that first become nearly level, about 0.90 eV from the edge and 0.93 Å⁻¹ apart, times the cell's volume. Where a second band is nearly level at the same wavevector, the mean includes the element with it too, which may be zero by symmetry. In the Born approximation the rate of scattering between them goes as its square. It isn't a mobility, and says nothing of scattering between other states. It's left out where the dopant mixes them strongly with further levels. It hasn't been checked against measurements."], "members": [{"member": "B", "HSE06": 250.0, "r²SCAN": 250.0, "TASK": 280.0, "LAK": 290.0}, {"member": "Al", "HSE06": 32.0, "r²SCAN": 31.0, "TASK": 31.0, "LAK": 35.0}, {"member": "Si", "note": "In HSE06, r²SCAN and TASK its effect on the Fermi level is uncertain.", "HSE06": 210.0, "r²SCAN": 200.0, "TASK": 210.0, "LAK": 220.0}, {"member": "Sc", "HSE06": 88.0, "TASK": 89.0}, {"member": "Cr", "note": "It lowers its site's symmetry to the point group 3m. Another site or form lies close, and the other methods might prefer it. In r²SCAN, TASK and LAK it has a moment. In r²SCAN, TASK and LAK a band edge isn't well defined.", "TASK": 70.0}, {"member": "Ga", "HSE06": 63.0, "r²SCAN": 66.0, "TASK": 71.0, "LAK": 73.0}, {"member": "Y", "HSE06": 88.0, "r²SCAN": 86.0, "TASK": 92.0, "LAK": 80.0}, {"member": "Tl", "HSE06": 68.0, "r²SCAN": 75.0, "LAK": 120.0}], "agreement": {"margin": 10.0, "all methods": {"on_each_member's_sign": {"agree": 7, "disagree": 0}, "on_each_pair's_order": {"agree": 16, "disagree": 1, "too_close_to_tell": 3}}, "TASK against HSE06": {"on_each_member's_sign": {"agree": 6, "disagree": 0}, "on_each_pair's_order": {"agree": 14, "disagree": 0, "too_close_to_tell": 1}, "mean_difference": 7.0, "mean_absolute_difference_as_percent_of_the_mean_size": 6.0, "mean_absolute_difference_in_changes_between_members_as_percent_of_their_mean_size": 11.9}, "r²SCAN against HSE06": {"on_each_member's_sign": {"agree": 6, "disagree": 0}, "on_each_pair's_order": {"agree": 14, "disagree": 0, "too_close_to_tell": 1}, "mean_difference": -0.5, "mean_absolute_difference_as_percent_of_the_mean_size": 3.2, "mean_absolute_difference_in_changes_between_members_as_percent_of_their_mean_size": 6.5}, "LAK against HSE06": {"on_each_member's_sign": {"agree": 6, "disagree": 0}, "on_each_pair's_order": {"agree": 12, "disagree": 1, "too_close_to_tell": 2}, "mean_difference": 17.8, "mean_absolute_difference_as_percent_of_the_mean_size": 17.3, "mean_absolute_difference_in_changes_between_members_as_percent_of_their_mean_size": 26.5}}}, {"quantity": "the Fermi level's depth into the conduction band, in eV", "methods_and_checks": ["Plane-wave PAW calculations in VASP 6.6.1 (our patched build) of ordered supercells with the undoped lattice, on r²SCAN's structures (with rVV10 in a layered host), with no spin–orbit coupling. Our own script unfolds their bands onto the host's. The rise of the absorption edge, or of the Fermi level over the valence edge, missed our check: for 10 donors in oxides and GaN, HSE06's was always above the measured one, by a median of 0.24 eV, or 82%, and the meta-GGAs' by 0.23 to 0.29 eV. It had the right order in 39 of the 41 pairs of one lab's samples that differ by over 0.05 eV. Between two shapes of cell, for 120 donors and acceptors in r²SCAN, the dopant's effect on the Fermi level differed by a median of 0.006 eV (2% of its depth), and for one in ten by over 0.04 eV (9%). Its effect on the mass differed by under 4% of the mass for nine in ten."], "members": [{"member": "Si", "note": "In HSE06, r²SCAN and TASK its effect on the Fermi level is uncertain.", "HSE06": 1.006, "TASK": 0.767}, {"member": "Zr", "note": "It lowers its site's symmetry to the point group -42m. Another site or form lies close, and the other methods might prefer it. In r²SCAN, TASK and LAK it has a moment. In r²SCAN its own states pin the Fermi level, so its carriers are a rough estimate, which is very sensitive to its bonds and the k-mesh. In TASK and LAK other states lie between the host's edges, so the cell's own gap is narrower."}, {"member": "Sn", "note": "In TASK it has a moment. In TASK and LAK its carriers are neither clearly free nor clearly bound. In r²SCAN its effect on the Fermi level is uncertain. In TASK and LAK a band edge isn't well defined."}, {"member": "Hf", "note": "In r²SCAN, TASK and LAK it has a moment. In r²SCAN and LAK its own states pin the Fermi level, so its carriers are a rough estimate, which is very sensitive to its bonds and the k-mesh.", "LAK": 0.203}]}, {"quantity": "the electrons' optical mass, in free electron masses", "methods_and_checks": ["Plane-wave PAW calculations in VASP 6.6.1 (our patched build) of ordered supercells with the undoped lattice, on r²SCAN's structures (with rVV10 in a layered host), with no spin–orbit coupling. Our own script unfolds their bands onto the host's. The masses missed our check against measured plasma energies: for 10 pairs of host and dopant, HSE06's median error was 32%, and the meta-GGAs' 19 to 34%. In HSE06, Mo in In₂O₃ got no mass, and counts as a miss. P in Ge was within 1%, Sn in In₂O₃ about 10% too light, C in GaAs 45% too heavy, and Nb in SrTiO₃ 65% too light. Two labs' masses for Al in ZnO themselves differ by a factor of 1.8. Between two shapes of cell, for 120 donors and acceptors in r²SCAN, the dopant's effect on the Fermi level differed by a median of 0.006 eV (2% of its depth), and for one in ten by over 0.04 eV (9%). Its effect on the mass differed by under 4% of the mass for nine in ten."], "members": [{"member": "Si", "note": "In HSE06, r²SCAN and TASK its effect on the Fermi level is uncertain.", "HSE06": 0.282, "r²SCAN": 0.285, "TASK": 0.309}, {"member": "Zr", "note": "It lowers its site's symmetry to the point group -42m. Another site or form lies close, and the other methods might prefer it. In r²SCAN, TASK and LAK it has a moment. In r²SCAN its own states pin the Fermi level, so its carriers are a rough estimate, which is very sensitive to its bonds and the k-mesh. In TASK and LAK other states lie between the host's edges, so the cell's own gap is narrower."}, {"member": "Sn", "note": "In TASK it has a moment. In TASK and LAK its carriers are neither clearly free nor clearly bound. In r²SCAN its effect on the Fermi level is uncertain. In TASK and LAK a band edge isn't well defined.", "r²SCAN": 0.281}, {"member": "Hf", "note": "In r²SCAN, TASK and LAK it has a moment. In r²SCAN and LAK its own states pin the Fermi level, so its carriers are a rough estimate, which is very sensitive to its bonds and the k-mesh."}]}, {"quantity": "the electrons' optical mass over that of the undoped host's rigid bands with as many, less one, in %", "methods_and_checks": ["Plane-wave PAW calculations in VASP 6.6.1 (our patched build) of ordered supercells with the undoped lattice, on r²SCAN's structures (with rVV10 in a layered host), with no spin–orbit coupling. Our own script unfolds their bands onto the host's. Between two shapes of cell, for 120 donors and acceptors in r²SCAN, the dopant's effect on the Fermi level differed by a median of 0.006 eV (2% of its depth), and for one in ten by over 0.04 eV (9%). Its effect on the mass differed by under 4% of the mass for nine in ten."], "members": [{"member": "Si", "note": "In HSE06, r²SCAN and TASK its effect on the Fermi level is uncertain.", "HSE06": 6.0, "r²SCAN": 6.0, "TASK": 10.0}, {"member": "Zr", "note": "It lowers its site's symmetry to the point group -42m. Another site or form lies close, and the other methods might prefer it. In r²SCAN, TASK and LAK it has a moment. In r²SCAN its own states pin the Fermi level, so its carriers are a rough estimate, which is very sensitive to its bonds and the k-mesh. In TASK and LAK other states lie between the host's edges, so the cell's own gap is narrower."}, {"member": "Sn", "note": "In TASK it has a moment. In TASK and LAK its carriers are neither clearly free nor clearly bound. In r²SCAN its effect on the Fermi level is uncertain. In TASK and LAK a band edge isn't well defined.", "r²SCAN": 5.0}, {"member": "Hf", "note": "In r²SCAN, TASK and LAK it has a moment. In r²SCAN and LAK its own states pin the Fermi level, so its carriers are a rough estimate, which is very sensitive to its bonds and the k-mesh."}]}, {"quantity": "the rise of the vertical absorption edge with electrons, at the undoped lattice, in eV", "methods_and_checks": ["Plane-wave PAW calculations in VASP 6.6.1 (our patched build) of ordered supercells with the undoped lattice, on r²SCAN's structures (with rVV10 in a layered host), with no spin–orbit coupling. Our own script unfolds their bands onto the host's. None of these functionals has the carriers' dynamical screening, which narrows a real doped crystal's gap, and only the hybrid has part of their exchange. The rise of the absorption edge, or of the Fermi level over the valence edge, missed our check: for 10 donors in oxides and GaN, HSE06's was always above the measured one, by a median of 0.24 eV, or 82%, and the meta-GGAs' by 0.23 to 0.29 eV. It had the right order in 39 of the 41 pairs of one lab's samples that differ by over 0.05 eV."], "members": [{"member": "Si", "note": "In HSE06, r²SCAN and TASK its effect on the Fermi level is uncertain.", "HSE06": 0.986, "TASK": 0.735}, {"member": "Zr", "note": "It lowers its site's symmetry to the point group -42m. Another site or form lies close, and the other methods might prefer it. In r²SCAN, TASK and LAK it has a moment. In r²SCAN its own states pin the Fermi level, so its carriers are a rough estimate, which is very sensitive to its bonds and the k-mesh. In TASK and LAK other states lie between the host's edges, so the cell's own gap is narrower."}, {"member": "Sn", "note": "In TASK it has a moment. In TASK and LAK its carriers are neither clearly free nor clearly bound. In r²SCAN its effect on the Fermi level is uncertain. In TASK and LAK a band edge isn't well defined."}, {"member": "Hf", "note": "In r²SCAN, TASK and LAK it has a moment. In r²SCAN and LAK its own states pin the Fermi level, so its carriers are a rough estimate, which is very sensitive to its bonds and the k-mesh.", "LAK": 0.347}]}]}